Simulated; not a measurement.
{"formula": "BaMgP2", "space_group": "Cm", "property": "relaxed structure and formation energy", "method": {"name": "r²SCAN+rVV10", "program": "dft"}, "notes": ["The hull is built from a list of measured and predicted phases of these elements, in the same method. Most of those were relaxed by a learned potential and then loosely by DFT, which in a few left the potential's cell as it was.", "The states at the Fermi level are averaged over about 0.1 eV.", "A label such as Ba1 counts that element's sites, in the structure's order.", "The formation energy is relative to bcc Ba, hcp Mg and black P (measured enthalpies usually start from red P or else from white P, which lies higher).", "Our list of phases has no other structure of this formula, so none was compared."], "values": {"formation_energy_eV_per_atom": -0.983, "energy_above_hull_meV_per_atom": 106, "cohesive_energy_eV_per_atom": 3.77, "band_gap_eV": 0.0, "states_at_fermi_level_per_eV_per_atom": 0.18, "unenhanced_sommerfeld_coefficient_mJ_per_K2_per_mol_of_atoms": 0.43, "density_g_per_cm3": 3.71, "volume_Å3_per_atom": 25.0, "magnetic_order": "none", "dimensions_of_bonding": 3, "is_polar": true, "nearest_neighbours_Å": {"P–P": 2.33, "Mg–P": 2.55, "Ba–P": 3.14}, "neighbours": {"Ba1 and Ba2": "8 P at 3.14 to 3.48 Å", "Mg1 and Mg2": "4 P at 2.55 to 2.61 Å [MgP₄ tetrahedron]", "P1 and P3": "2 P at 2.33 Å (123° apart) and 4 Ba at 3.14 to 3.46 Å", "P2 and P4": "4 Mg at 2.55 to 2.61 Å and 4 Ba at 3.43 to 3.48 Å"}, "shortest_distances_of_other_pairs_Å": {"Mg–Mg": 2.98, "Ba–Mg": 3.8}, "lowest_mixture_of_other_formulas": [{"formula": "BaMg2P2", "space_group": "P-3m1", "share_of_atoms": 0.625, "formation_energy_eV_per_atom": -1.133, "structure_is_from": "the Materials Project"}, {"formula": "BaP2", "space_group": "P2_1/c", "share_of_atoms": 0.375, "formation_energy_eV_per_atom": -1.016, "structure_is_from": "the Materials Project"}], "energy_above_that_mixture_meV_per_atom": 106}, "structure": {"cell": {"a": 23.001, "b": 4.098, "c": 4.313, "beta": 100.3}, "sites": [["Ba", "2a", 0, 0, 0], ["Ba", "2a", 0.2126, 0, 0.2261], ["Mg", "2a", 0.3565, 0, 0.86], ["Mg", "2a", 0.854, 0, 0.3576], ["P", "2a", 0.1101, 0, 0.6176], ["P", "2a", 0.4207, 0, 0.4211], ["P", "2a", 0.598, 0, 0.357], ["P", "2a", 0.789, 0, 0.7955]], "relaxed_in": "r²SCAN+rVV10", "before_relaxation": {"source": "a calculated one from the Alexandria database", "space_group": "Cm", "cell": {"a": 23.037, "b": 4.188, "c": 4.355, "beta": 100.47}, "sites": [["Ba", "2a", 0, 0, 0], ["Ba", "2a", 0.2116, 0, 0.2252], ["Mg", "2a", 0.3545, 0, 0.8586], ["Mg", "2a", 0.8532, 0, 0.3569], ["P", "2a", 0.1085, 0, 0.616], ["P", "2a", 0.419, 0, 0.4203], ["P", "2a", 0.5944, 0, 0.3905], ["P", "2a", 0.7871, 0, 0.7935]]}}, "notes_on_the_results": {"notes": ["DFT reaches this structure both by itself and after a learned potential has taken the relaxation's first steps. No distortion of lower symmetry was looked for, except any that an order of spins or orbitals brings, so the crystal may be unstable against one.", "Through its 8 P, each Ba shares faces with 5 Ba, edges with 4 Mg, and corners with 8 Ba and 8 Mg. Through its 4 P, each Mg shares edges with 4 Ba and 4 Mg, and corners with 8 Ba and 4 Mg (Mg–P–Mg 107 to 112°).", "No moments survive from a start with parallel spins.", "It has no gap, as the valence and conduction bands overlap, by at least 0.26 eV."], "on_the_method": {"known_error": "On compounds with a large volume per atom in our tests, it missed measured formation enthalpies by 0.06 eV per atom and volumes by 1.7% on average. Its competing phases and elements may have used any of our builds. Put on one zero, their energies agreed within 0.13 meV per atom in nine of ten, but about one magnetic run in fifty ended in another state."}}, "run_times": {"relaxation_and_ground_state": ["The learned potential PET-MAD, first guess at the structure, which DFT may not use (8 atoms): 15 s on 4 vCPUs (AMD EPYC).", "r²SCAN+rVV10 single point, 3 runs (8 atoms): from 11 s (160 k-points, light settings) to 22 s (49 k-points, spin-polarised) on 4 vCPUs (Intel Xeon), summing to 53 s.", "r²SCAN+rVV10 single point, 2 runs (8 atoms): 5 s (160 k-points, spin-polarised, light settings) and 6 s (480 k-points) on 16 vCPUs (AMD EPYC).", "r²SCAN+rVV10 relaxation, 3 runs (8 atoms): from 7 s (100 k-points, 8 steps) to 12 s (200 k-points, 10 steps) on 16 vCPUs (AMD EPYC), summing to 28 s.", "r²SCAN+rVV10 relaxation (8 atoms, 49 k-points, 6 steps): 19 s on 4 vCPUs (Intel Xeon).", "r²SCAN+rVV10 single point with band energies, 4 runs (8 atoms, 240 k-points): from 5 s (bands at 53 k-points) to 17 s (bands at 1,032 k-points) on 16 vCPUs, summing to 46 s.", "Together these used 28 vCPU-minutes."]}}